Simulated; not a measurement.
{"formula": "K3NiNp2O9", "space_group": "P3m1", "property": "relaxed structure and formation energy", "method": {"name": "r²SCAN+U (U = 2.4 eV on Ni and 1 eV on Np)", "program": "dft", "known_error": "On 18 oxides and halides of Np and Pu in our tests, each left out of the fit of its elements' energies, it missed measured formation enthalpies by 0.04 eV per atom on average, but, partly against estimated enthalpies, it put some halides 0.05 to 0.27 too low."}, "notes": ["A learned potential took the relaxation's first steps, and DFT finished it. No distortion of lower symmetry was looked for, except any that an order of spins or orbitals brings, so the crystal may be unstable against one.", "The values with spin–orbit coupling rest on a further run, with no atom moved and the spins started along c. All the others leave it out.", "The hull is built from a list of measured and predicted phases of these elements, in the same method. Most of those were relaxed by a learned potential and then loosely by DFT, which in a few left the potential's cell as it was.", "The energies of the metals with a U, and of O₂, F₂ and Cl₂, each have a shift that is fitted to measured formation enthalpies.", "A label such as K1 counts that element's sites, in the structure's order.", "The formation energy is relative to bcc K, Ni's fitted energy, Np's fitted energy and O₂'s fitted energy.", "Our list of phases has no other structure of this formula, so none was compared.", "The moments on neptunium are the spins alone, without the orbital moment, which opposes the spin and is usually as large or larger. The real moments on neptunium, and their order, may be quite different, or they may vanish.", "Neptunium has no stable isotope, so this crystal is radioactive.", "Its gap is called direct or indirect in the zone of the magnetic cell, which is twice as large as the crystal's primitive cell and folds its bands.", "The formation energy isn't corrected for spin–orbit coupling.", "In our tests on oxides, the gap in r²SCAN with a U missed measured ones by 0.5 eV on average, and was about as often too wide as too narrow.", "With spin–orbit coupling a gap in r²SCAN+U is usually too narrow, so it needn't be nearer the real one than the gap without.", "r²SCAN+U can choose the wrong magnetic order, or give one to a crystal that really has none.", "With a U, an order of the d orbitals can distort a crystal far more than it really does."], "caution": "Some of these results are doubtful; see the notes after them.", "structure": {"cell": {"a": 5.827, "c": 7.176}, "sites": [["K", "1a", 0, 0, 0], ["K", "1b", "1/3", "2/3", 0.3378], ["K", "1c", "2/3", "1/3", 0.653], ["Ni", "1a", 0, 0, 0.4911], ["Np", "1b", "1/3", "2/3", 0.8181], ["Np", "1c", "2/3", "1/3", 0.1774], ["O", "3d", 0.1713, 0.8287, 0.6661], ["O", "3d", 0.4974, 0.5026, 0.9914], ["O", "3d", 0.8314, 0.1686, 0.3281]], "relaxed_in": "r²SCAN+U (U = 2.4 eV on Ni and 1 eV on Np)", "before_relaxation": {"source": "a calculated one from the Alexandria database", "space_group": "P-3m1", "cell": {"a": 5.896, "c": 7.245}, "sites": [["K", "1a", 0, 0, 0], ["K", "2d", "1/3", "2/3", 0.3426], ["Ni", "1b", 0, 0, 0.5], ["Np", "2d", "1/3", "2/3", 0.8227], ["O", "3e", 0.5, 0, 0], ["O", "6i", 0.171, 0.829, 0.6707]]}}, "values": {"formation_energy_eV_per_atom": -2.367, "energy_above_hull_meV_per_atom": 78, "band_gap_eV": 1.07, "gap_is_direct": true, "least_direct_gap_eV": 1.07, "density_g_per_cm3": 6.25, "volume_Å3_per_atom": 14.07, "magnetic_order": "antiferromagnetic", "kind_of_order_is_decided_in_this_method": true, "net_moment_μB_per_formula_unit": 0.0, "band_gap_with_spin_orbit_eV": 0.73, "dimensions_of_bonding": 3, "is_polar": true, "nearest_neighbours_Å": {"Np–O": 1.97, "Ni–O": 2.06, "K–O": 2.86}, "neighbours": {"K1, K2 and K3": "12 O at 2.86 to 2.99 Å [KO₁₂ cuboctahedron]", "Ni": "6 O (3 at 2.06 and 3 at 2.14 Å) [NiO₆ octahedron]", "Np1": "6 O (3 at 1.97 and 3 at 2.07 Å) [NpO₆ octahedron]", "Np2": "6 O (3 at 1.98 and 3 at 2.17 Å) [NpO₆ octahedron, angles 86 to 93°]", "O1 and O3": "1 Np at 1.97 to 1.98 Å, 1 Ni at 2.06 to 2.14 Å and 4 K at 2.86 to 2.95 Å", "O2": "2 Np at 2.07 and 2.17 Å (179° apart) and 4 K (2 at 2.91, 1 at 2.97 and 1 at 2.99 Å)"}, "shortest_distances_of_other_pairs_Å": {"K–Np": 3.41, "K–Ni": 3.52}, "lowest_mixture_of_other_formulas": [{"formula": "K2NpO4", "space_group": "I4/mmm", "share_of_atoms": 0.467, "formation_energy_eV_per_atom": -2.67, "structure_is_from": "the Materials Project"}, {"formula": "K2Np2O7", "space_group": "Imma", "share_of_atoms": 0.367, "formation_energy_eV_per_atom": -2.816, "structure_is_from": "Alexandria"}, {"formula": "Ni7O8", "space_group": "Fm-3m", "share_of_atoms": 0.143, "formation_energy_eV_per_atom": -1.166, "structure_is_from": "our own calculations"}, {"formula": "O2", "share_of_atoms": 0.024}], "energy_above_that_mixture_meV_per_atom": 78}, "notes_on_the_results": {"notes": ["The crystal's relaxation began in space group P-3m1 with 15 atoms in the primitive cell, and didn't keep that symmetry.", "Through its 6 O, Ni shares corners with 6 Np. Through its 6 O, each Np shares corners with 3 Ni and 3 Np (Np–O–Np 179°). That count leaves out K.", "Occupations of the d and f shells' natural orbitals, out of 1 for each spin, with U = 2.4 eV on Ni and 1 eV on Np: Ni, majority 1.00 × 3, 0.98 × 2 and minority 0.99 × 3, 0.14 × 2; Np2, majority 1.00, 0.37, 0.36 × 2, 0.18, 0.14 × 2 and minority 0.23 × 2, 0.22, 0.17, 0.14 × 2, 0.00; Np1, majority 0.40 × 3, 0.24, 0.22 × 2, 0.00 and minority 0.35 × 2, 0.34, 0.24, 0.22 × 2, 0.00. These 5f orbitals are found without spin–orbit coupling, which would mix them, so the real states are combinations of them.", "The electrons with a U may settle in several states, and this is the lowest that a search found in this cell. The orbitals with a U have less symmetry than the starting structure, and the atoms were free to follow."]}, "run_times": {"relaxation_and_ground_state": ["The learned potential PET-OMat, first guess at the structure, which DFT may not use (15 atoms): 6 s on 4 vCPUs (AMD EPYC).", "r²SCAN+U single point, 15 runs: from 35 s (15 atoms, 4×4×4 k-mesh, spin-polarised, light settings) to 1.7 min (15 atoms, 4×4×4 k-mesh, spin-polarised) on 4 vCPUs (Intel Xeon), summing to 14 min.", "r²SCAN+U single point, 8 runs (spin-polarised): from 23 s (15 atoms, 4×4×4 k-mesh) to 41 s (30 atoms, 32 k-points, light settings) on 16 vCPUs (Intel Xeon), summing to 4.4 min.", "r²SCAN+U search for the lowest filling of the orbitals, 3 runs (spin-polarised, light settings): from 25 s (30 atoms, 9 k-points) to 4.6 min (15 atoms, 18 k-points) on 4 vCPUs (Intel Xeon), summing to 8.4 min.", "r²SCAN+U relaxation, 2 runs (15 atoms, spin-polarised): 25 s (4×4×4 k-mesh, 2 steps) and 1.9 min (100 k-points, 9 steps) on 16 vCPUs (Intel Xeon).", "r²SCAN+U single point with band energies, 3 runs (30 atoms, spin-polarised): from 35 s (36 k-points, bands at 6 k-points) to 88 s (144 k-points, bands at 15 k-points) on 16 vCPUs (Intel Xeon), summing to 3.4 min.", "r²SCAN+U+SOC single point with band energies, 2 runs (30 atoms, 36 k-points): 5.3 min (bands at 6 k-points) and 12 min (with a search for the band edges over many further k-points) on 16 vCPUs (Intel Xeon).", "Together these used 8.7 vCPU-hours."]}}